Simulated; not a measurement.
{"formula": "Sc2Pt6Al15", "space_group": "Cmcm", "property": "relaxed structure and formation energy", "method": {"name": "r²SCAN", "program": "dft", "known_error": "On alloys and other crystals with few anions or none in our tests, it missed measured formation enthalpies by 0.05 eV per atom and volumes by 1.5% on average. Its competing phases and elements may have used any of our builds. Put on one zero, their energies agreed within 0.13 meV per atom in nine of ten, but about one magnetic run in fifty ended in another state."}, "notes": ["A learned potential took the relaxation's first steps, and DFT finished it. No distortion of lower symmetry was looked for, except any that an order of spins or orbitals brings, so the crystal may be unstable against one.", "The values with spin–orbit coupling rest on a further run, with no atom moved. All the others leave it out.", "The hull is built from a list of measured and predicted phases of these elements, in the same method. Most of those were relaxed by a learned potential and then loosely by DFT, which in a few left the potential's cell as it was.", "In our tests the cohesive energies of 22 transition metals missed by 0.4 eV per atom on average, and a compound carries its elements' errors in proportion.", "The states at the Fermi level are averaged over about 0.1 eV.", "A label such as Pt1 counts that element's sites, in the structure's order.", "The formation energy is relative to hcp Sc (ferromagnetic in r²SCAN, unlike the real metal; the moments lower that metal by about 40 meV per Sc atom), fcc Pt and fcc Al.", "Our list of phases has no other structure of this formula, so none was compared."], "values": {"formation_energy_eV_per_atom": -0.96, "energy_above_hull_meV_per_atom": 0, "cohesive_energy_eV_per_atom": 5.13, "band_gap_eV": 0.0, "states_at_fermi_level_per_eV_per_atom": 0.3, "unenhanced_sommerfeld_coefficient_mJ_per_K2_per_mol_of_atoms": 0.71, "density_g_per_cm3": 7.24, "volume_Å3_per_atom": 16.61, "magnetic_order": "none", "formation_energy_with_spin_orbit_eV_per_atom": -0.957, "band_gap_with_spin_orbit_eV": 0.0, "states_at_fermi_level_with_spin_orbit_per_eV_per_atom": 0.31, "dimensions_of_bonding": 3, "is_polar": false, "nearest_neighbours_Å": {"Pt–Al": 2.47, "Sc–Al": 3.0}, "neighbours": {"Sc": "11 Al at 3.00 to 3.32 Å and 6 Pt (4 at 3.34 and 2 at 3.36 Å)", "Pt1 and Pt2": "8 Al at 2.47 to 2.70 Å and 2 Sc at 3.34 to 3.36 Å", "Al1 and Al4": "2 Pt at 2.50 to 2.51 Å, 6 Al at 2.66 to 2.78 Å and 2 Sc at 3.00 to 3.01 Å", "Al2 and Al5": "3 Pt at 2.47 to 2.52 Å, 5 Al at 2.77 to 2.91 Å and 2 Sc at 3.04 Å", "Al3": "4 Pt (1 at 2.55 and 3 at 2.70 Å) and 6 Al at 2.85 to 2.92 Å", "Al6": "4 Pt (1 at 2.55, 2 at 2.62 and 1 at 2.63 Å), 6 Al (2 at 2.88, 3 at 2.90 and 1 at 2.91 Å) and 1 Sc at 3.32 Å"}, "lowest_mixture_of_other_formulas": [{"formula": "Sc4Pt9Al24", "space_group": "P-1", "share_of_atoms": 0.804, "formation_energy_eV_per_atom": -0.949, "structure_is_by_analogy": true}, {"formula": "PtAl2", "space_group": "Fm-3m", "share_of_atoms": 0.196, "formation_energy_eV_per_atom": -0.966, "structure_is_from": "the Materials Project"}], "energy_above_that_mixture_meV_per_atom": -7}, "structure": {"cell": {"a": 12.726, "b": 7.342, "c": 16.356}, "sites": [["Sc", "8g", 0.1672, 0.1661, 0.25], ["Pt", "8f", 0, 0.3251, 0.108], ["Pt", "16h", 0.1708, 0.1626, 0.6092], ["Al", "4c", 0, 0.4552, 0.25], ["Al", "8f", 0, 0.0034, 0.6409], ["Al", "8f", 0, 0.3322, 0.5478], ["Al", "8g", 0.1045, 0.7705, 0.25], ["Al", "16h", 0.1644, 0.4985, 0.6406], ["Al", "16h", 0.1671, 0.1661, 0.0467]], "relaxed_in": "r²SCAN", "before_relaxation": {"source": "a calculated one from the Open Quantum Materials Database", "space_group": "Cmcm", "cell": {"a": 12.795, "b": 7.383, "c": 16.435}, "sites": [["Sc", "8g", 0.167, 0.1663, 0.25], ["Pt", "8f", 0, 0.3251, 0.108], ["Pt", "16h", 0.1709, 0.1624, 0.6092], ["Al", "4c", 0, 0.4553, 0.25], ["Al", "8f", 0, 0.0032, 0.6412], ["Al", "8f", 0, 0.3325, 0.5482], ["Al", "8g", 0.1046, 0.771, 0.25], ["Al", "16h", 0.1644, 0.4984, 0.6409], ["Al", "16h", 0.167, 0.1663, 0.0467]]}}, "notes_on_the_results": {"notes": ["The relaxed crystal is itself among the listed phases, one from OQMD.", "No lower state came from starting with parallel or opposed spins."]}, "run_times": {"relaxation_and_ground_state": ["The learned potential PET-MAD, first guess at the structure, which DFT may not use (46 atoms): 21 s on 4 vCPUs (AMD EPYC).", "r²SCAN single point, 12 runs: from 8 s (46 atoms, 75 k-points, light settings) to 83 s (92 atoms, 36 k-points, spin-polarised, light settings) on 16 vCPUs, summing to 6.6 min.", "r²SCAN relaxation (46 atoms, 75 k-points, 5 steps): 57 s on 16 vCPUs (Intel Xeon).", "r²SCAN single point with band energies (46 atoms, 81 k-points, bands at 76 k-points): 92 s on 16 vCPUs (Intel Xeon).", "r²SCAN single point with density of states (46 atoms, 32 k-points, 256-point k-mesh for the density of states): 58 s on 16 vCPUs (Intel Xeon).", "r²SCAN+SOC single point with density of states (46 atoms, 32 k-points, 256-point k-mesh for the density of states): 3.0 min on 16 vCPUs (Intel Xeon).", "Together these used 3.5 vCPU-hours."]}}